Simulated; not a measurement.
{"formula": "PdSe", "space_group": "P4_2/m", "property": "relaxed structure and formation energy", "method": {"name": "r²SCAN", "program": "dft", "known_error": "On compounds other than oxides and halides in our tests, it missed measured formation enthalpies by 0.06 eV per atom and volumes by 1.6% on average. Its competing phases and elements may have used any of our builds. Put on one zero, their energies agreed within 0.13 meV per atom in nine of ten, but about one magnetic run in fifty ended in another state."}, "notes": ["A learned potential took the relaxation's first steps, and DFT finished it. No distortion of lower symmetry was looked for, except any that an order of spins or orbitals brings, so the crystal may be unstable against one.", "The hull is built from a list of measured and predicted phases of these elements, in the same method. Most of those were relaxed by a learned potential and then loosely by DFT, which in a few left the potential's cell as it was.", "In our tests the cohesive energies of 22 transition metals missed by 0.4 eV per atom on average, and a compound carries its elements' errors in proportion.", "A label such as Pd1 counts that element's sites, in the structure's order.", "The formation energy is relative to fcc Pd (ferromagnetic in r²SCAN, unlike the real metal; the moments lower that metal by about 10 meV per Pd atom) and trigonal Se."], "caution": "Some of these results are doubtful; see the notes after them.", "structure": {"cell": {"a": 6.789, "c": 6.96}, "sites": [["Pd", "2c", 0, 0.5, 0], ["Pd", "2e", 0, 0, 0.25], ["Pd", "4j", 0.4683, 0.2599, 0], ["Se", "8k", 0.1935, 0.3077, 0.229]], "relaxed_in": "r²SCAN", "before_relaxation": {"source": "a calculated one from the Materials Project", "space_group": "P4_2/m", "cell": {"a": 6.793, "c": 6.952}, "sites": [["Pd", "2c", 0, 0.5, 0], ["Pd", "2e", 0, 0, 0.25], ["Pd", "4j", 0.4685, 0.2603, 0], ["Se", "8k", 0.1933, 0.3077, 0.2291]]}}, "values": {"formation_energy_eV_per_atom": -0.389, "energy_above_hull_meV_per_atom": 0, "cohesive_energy_eV_per_atom": 3.7, "band_gap_eV": 0.0, "states_at_fermi_level_per_eV_per_atom": 0.05, "unenhanced_sommerfeld_coefficient_mJ_per_K2_per_mol_of_atoms": 0.12, "density_g_per_cm3": 7.68, "volume_Å3_per_atom": 20.05, "magnetic_order": "none", "dimensions_of_bonding": 3, "is_polar": false, "nearest_neighbours_Å": {"Pd–Se": 2.44}, "neighbours": {"Pd1": "4 Se at 2.44 Å [PdSe₄ square, angles 81 to 99°]", "Pd2": "4 Se at 2.47 Å [PdSe₄ square]", "Pd3": "4 Se (2 at 2.46 and 2 at 2.48 Å) [PdSe₄ square, angles 80 to 100°]", "Se": "4 Pd at 2.44 to 2.48 Å"}, "shortest_distances_of_other_pairs_Å": {"Pd–Pd": 3.29}, "lowest_mixture_of_other_formulas": [{"formula": "Pd17Se15", "space_group": "Pm-3m", "share_of_atoms": 0.842, "formation_energy_eV_per_atom": -0.375, "structure_is_from": "the Materials Project"}, {"formula": "PdSe2", "space_group": "Pbca", "share_of_atoms": 0.158, "formation_energy_eV_per_atom": -0.325, "structure_is_from": "the Materials Project"}], "energy_above_that_mixture_meV_per_atom": -22}, "measured": ["Measured: band gap 0.2 eV (B34, polycrystal, thermal gap, n-type).", "Measured: band gap 0.2 eV (thermal gap).", "Measured: density 7.8 g/cm³.", "Measured on PdSe (P42/mbc): volume 19.50 Å³/atom (153 K, diffraction)."], "notes_on_the_results": {"notes": ["The states at the Fermi level are averaged over about 0.1 eV. Its bands overlap so little that this average may be what gives it most of them, so they and the Sommerfeld coefficient are only rough.", "Through its 4 Se, Pd1 shares edges with 2 Pd, and corners with 8 Pd (Pd–Se–Pd 102 to 106°). Through its 4 Se, Pd2 shares corners with 12 Pd (Pd–Se–Pd 102 to 125°). Through its 4 Se, Pd3 shares an edge with 1 Pd, and corners with 10 Pd (Pd–Se–Pd 106 to 125°).", "Another structure of this formula, a measured one (COD 8101145) in space group P4_2/mbc, lies 1 meV per atom above the crystal, which counts as a tie, and has nearly the same volume.", "The relaxed crystal is itself among the listed phases, one from the Materials Project, and the Materials Project or the COD lists a sample in its space group.", "No lower state came from starting with parallel spins.", "It has no gap, as the valence and conduction bands overlap, by at least 0.16 eV.", "Its bands, in r²SCAN, touch or overlap only slightly, and that functional can close a real gap."]}, "run_times": {"relaxation_and_ground_state": ["r²SCAN single point, 5 runs (16 atoms): from 17 s (96 k-points, light settings) to 69 s (250 k-points) on 4 vCPUs, summing to 3.2 min.", "r²SCAN relaxation (16 atoms, 128 k-points, 5 steps): 43 s on 4 vCPUs (Intel Xeon 6975P-C).", "r²SCAN single point with band energies, 3 runs (16 atoms, 128 k-points): from 18 s (bands at 18 k-points) to 50 s (bands at 117 k-points) on 4 vCPUs, summing to 87 s.", "r²SCAN single point with band energies (16 atoms, 128 k-points, bands at 361 k-points): 4 s on one H100 GPU.", "Together these used 22 vCPU-minutes and 4 s of an H100."]}}